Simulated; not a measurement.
{"what": "Decomposition of cyclo[C(CH2CH3)(SiCl3)CHCHCHCH] in the gas", "formula": "SiC7H9Cl3", "abbreviations": {"EtCp": "ethylcyclopentadienyl, C7H9"}, "about": "The first step by which one uncharged molecule falls into two, in the gas, which competes with atomic layer deposition. Routes of several steps, chains of radicals, reactions between molecules and those on surfaces weren't searched, and any of them can be far faster. The molecule is a precursor, a co-reactant or a possible by-product of a cycle that deposits a conductor, and may never have been made. Formulas show which atoms are joined, and no multiple bonds.", "method": {"program": "The DFT code, in Gaussian basis sets, with all electrons and scalar relativity (X2C), but for the values that are marked as in plane waves.", "search": "The learned potential OrbMol-v2 searched each species' shapes, conformers and spins. It also ranked the breaking of every bond outside a ring, and the usual eliminations, in which an atom or group moves through a ring of up to six to another that then leaves. It sought the saddles of up to six with low products. DFT followed the loss of each ligand from a metal, and what the potential found likeliest of the rest. Retro-ene steps, those that break two bonds of a ring, and most within one alkyl group weren't searched.", "structures": "The lowest few forms of each low spin, and the saddles, were relaxed in PBE0-D3(BJ), which also gave the harmonic vibrations. That used x2c-TZVPPall on C and H, and the energies' basis on other atoms.", "energies": "Single points on those structures, each with a search for lower electronic states, in x2c-TZVPPall (quadruple zeta from K on) with added diffuse functions, and with no counterpoise correction. Open shells are unrestricted, and so is a singlet where that lowers it. Each species has the spin that is lowest in ωB97M-V, which is the main method, and a saddle has the molecule's. ωB97M(2) is a double hybrid, which can fail badly for a partly filled d shell.", "CCSD(T)": "On restricted Hartree–Fock orbitals, in x2c-TZVPPall, plus MP2's change on going to x2c-QZVPPall with added diffuse functions. Hf to Hg instead have cc-pwCVTZ-PP and cc-pwCVQZ-PP, with core potentials. The valence is correlated, with any shells just under it. It isn't extrapolated to a complete basis.", "plane_waves": "Four functionals that are used on metals' surfaces are shown for comparison, and enter no rate. They are PAW single points on the same structures and spins, with 10 Å or more between periodic images, and cutoffs centred on 510 or 570 eV. RPBE has no dispersion, and optB88-vdW is close kin to rev-vdW-DF2, so their agreement shows little.", "thermal_terms": "An ideal gas of rigid rotors with unscaled harmonic vibrations, in one conformer. The entropy of modes under about 100 cm⁻¹ is damped by Grimme's formula. All the methods share these terms, and the spin–orbit shift.", "charges_and_bond_orders": "Intrinsic charges come from the DFT code's own form of intrinsic atomic orbitals, and bond orders are Wiberg–Mayer indices in similar orbitals.", "rates": "A channel with a saddle has transition-state theory's rate, with no tunnelling. One without is a rough ceiling, as no path was calculated: the equilibrium constant, times the rate at which its products would rejoin at every collision of hard spheres 5 Å across. That ceiling and kT/h cap every channel. A barrier to rejoining, a change of spin or the need to line up can make the real rate lower by powers of ten. Each is then slowed to 100 Pa of N2 by Lindemann and Hinshelwood's formula, with strong collisions and harmonic states. They're forward rates alone, and an error of 10 kJ/mol changes one 8-fold at 300 °C. The shared entropies' error can be tenfold too, and isn't in the spread."}, "check_against_measurements": "On 36 measured main-group bond enthalpies (nearly all to H, halogens or alkyls, and none of them to Ga or In), ωB97M-V is off by a mean of 10 kJ/mol (3.1%), and passes the marks that were set beforehand. A check on 9 measured activation energies (of β-hydride elimination from alkyls of B, Al and Ga, and of the decay of SiH4, Si2H6 and GeH4) missed its marks, as only 5 gave a saddle in PBE0. With ωB97M-V added for such saddles, 9 of the same cases give one, and ωB97M-V is off by a mean of 10 kJ/mol (6.3%), and most on Si2H6, whose saddle lies under its products. Its changes between like molecules are 83% off, and too few are clear for a verdict. Against 5 measured rates of silanes' and aluminium alkyls' eliminations at high pressure, the rates were off by a mean factor of 18.1 in ωB97M-V, 19.8 in PBE0-D3(BJ) and 86.0 in r²SCAN-D4. As free-energy barriers, in ωB97M-V, 8 differences between them of over 0.2 eV (0.68 on average) were 29% off, and 100% had the right sign. So ωB97M-V missed our pass mark (tenfold, with differences under 50% off and 85% right in sign). No transition metal's rate was checked, nor the slowing at low pressure.", "searched": {"starts_of_the_molecule": 24, "channels_ranked_by_the_learned_potential": 13, "saddles_sought": 1, "saddles_that_it_found": 1}, "doubts": ["A molecule with a ring or a multiple bond often falls apart fastest by a shift of hydrogen, a retro-ene step or its ring's opening, which the total lacks."], "channels": [{"reaction": "cyclo[C(CH2CH3)(SiCl3)CHCHCHCH] → cyclo[C(SiCl3)CHCHCHCH] + C2H5", "how": "a covalent bond breaks", "products_less_the_molecule": {"enthalpy_at_298_K_kJ_per_mol": {"ωB97M-V": 295.4, "PBE0-D3(BJ)": 283.2, "r²SCAN-D4": 256.7, "ωB97M(2)": 304.5, "CCSD(T)": 298.1}, "agreement": "They agree on its sign, and span 48 kJ/mol, or 16% of ωB97M-V's.", "the_same_in_plane_waves": {"rev-vdW-DF2": 285.0, "r²SCAN+rVV10": 259.9, "optB88-vdW": 278.3, "RPBE": 223.0}, "PBE0-D3(BJ)_entropy_at_298_K_and_1_bar_J_per_mol_K": 211}, "ceiling_on_the_forward_rate_at_300_°C": {"log10_per_s_in_100_Pa_of_N2": {"ωB97M-V": -6.0, "PBE0-D3(BJ)": -4.9, "r²SCAN-D4": -2.5, "ωB97M(2)": -6.8, "CCSD(T)": -6.2}, "in_ωB97M-V": {"at_high_pressure": {"log10_per_s": -6.0, "Arrhenius_energy_kJ_per_mol": 295, "log10_of_the_prefactor_per_s": 20.9}, "log10_of_the_share_of_10_Pa_of_this_reactant_that_this_step_alone_would_split_at_equilibrium": -5.9}}}, {"reaction": "cyclo[C(CH2CH3)(SiCl3)CHCHCHCH] → EtCp + SiCl3", "how": "a covalent bond breaks", "products_less_the_molecule": {"enthalpy_at_298_K_kJ_per_mol": {"ωB97M-V": 304.3, "PBE0-D3(BJ)": 282.6, "r²SCAN-D4": 264.6, "ωB97M(2)": 312.2, "CCSD(T)": 307.9}, "agreement": "They agree on its sign, and span 48 kJ/mol, or 16% of ωB97M-V's.", "the_same_in_plane_waves": {"rev-vdW-DF2": 269.8, "r²SCAN+rVV10": 266.8, "optB88-vdW": 269.6, "RPBE": 209.7}, "PBE0-D3(BJ)_entropy_at_298_K_and_1_bar_J_per_mol_K": 201}, "ceiling_on_the_forward_rate_at_300_°C": {"log10_per_s_in_100_Pa_of_N2": {"ωB97M-V": -7.3, "PBE0-D3(BJ)": -5.4, "r²SCAN-D4": -3.7, "ωB97M(2)": -8.1, "CCSD(T)": -7.7}, "in_ωB97M-V": {"at_high_pressure": {"log10_per_s": -7.3, "Arrhenius_energy_kJ_per_mol": 304, "log10_of_the_prefactor_per_s": 20.4}, "log10_of_the_share_of_10_Pa_of_this_reactant_that_this_step_alone_would_split_at_equilibrium": -6.5}}}, {"reaction": "cyclo[C(CH2CH3)(SiCl3)CHCHCHCH] → cyclo[C(CHCH3)CHCHCHCH] + SiHCl3", "how": "H moves from C to Si through a ring of 4 atoms, and the bond between that Si and C breaks", "products_less_the_molecule": {"enthalpy_at_298_K_kJ_per_mol": {"ωB97M-V": 124.5, "PBE0-D3(BJ)": 125.1, "r²SCAN-D4": 111.9, "ωB97M(2)": 124.6, "CCSD(T)": 117.6}, "agreement": "They agree on its sign, and span 13 kJ/mol, or 11% of ωB97M-V's.", "the_same_in_plane_waves": {"rev-vdW-DF2": 102.3, "r²SCAN+rVV10": 114.9, "optB88-vdW": 101.4, "RPBE": 51.0}, "PBE0-D3(BJ)_entropy_at_298_K_and_1_bar_J_per_mol_K": 182}, "saddle": {"notes": "It's the lowest of 24 tries with the learned potential, refined in PBE0-D3(BJ). It was followed downhill to both sides in PBE0-D3(BJ).", "over_the_molecule": {"enthalpy_at_298_K_kJ_per_mol": {"ωB97M-V": 314.4, "PBE0-D3(BJ)": 297.2, "r²SCAN-D4": 285.1, "ωB97M(2)": 318.6, "CCSD(T)": 317.3}, "agreement": "They agree on its sign, and span 34 kJ/mol, or 11% of ωB97M-V's.", "the_same_in_plane_waves": {"rev-vdW-DF2": 273.1, "r²SCAN+rVV10": 286.5, "optB88-vdW": 274.8, "RPBE": 273.6}, "PBE0-D3(BJ)_entropy_at_298_K_and_1_bar_J_per_mol_K": 0}, "in_PBE0-D3(BJ)": {"imaginary_wavenumber_cm⁻¹": 411, "breaking": [{"bond": "C–H", "length_Å": 1.756, "PBE0_order": 0.15}, {"bond": "Si–C", "length_Å": 2.346, "PBE0_order": 0.25}], "forming": [{"bond": "Si–H", "length_Å": 1.53, "PBE0_order": 0.57}], "atoms_Å": "C 0.000 0.000 0.000; H -0.940 -0.314 -0.466; H 0.744 -0.768 -0.202; H -0.154 0.082 1.074; C 0.367 1.303 -0.608; H -0.141 2.184 -0.227; H 1.508 1.621 0.689; C 0.957 1.429 -1.865; Si 2.646 1.881 -0.301; Cl 2.725 3.809 0.463; Cl 3.585 0.209 0.497; Cl 3.966 2.182 -1.873; C 0.854 2.619 -2.703; H 0.533 3.590 -2.357; C 1.224 2.262 -3.954; H 1.255 2.914 -4.815; C 1.577 0.858 -3.963; H 1.914 0.312 -4.833; C 1.422 0.346 -2.719; H 1.615 -0.668 -2.404"}}, "forward_rate_at_300_°C": {"log10_per_s_in_100_Pa_of_N2": {"ωB97M-V": -15.6, "PBE0-D3(BJ)": -14.0, "r²SCAN-D4": -12.9, "ωB97M(2)": -16.0, "CCSD(T)": -15.9}, "in_ωB97M-V": {"at_high_pressure": {"log10_per_s": -15.6, "Arrhenius_energy_kJ_per_mol": 319, "log10_of_the_prefactor_per_s": 13.4}, "log10_of_the_share_of_10_Pa_of_this_reactant_that_this_step_alone_would_split_at_equilibrium": 0.0}}}], "these_channels_together": {"conditions": "10 Pa of the vapour in 100 Pa of N2. In ωB97M-V at 300 °C the fastest is cyclo[C(CH2CH3)(SiCl3)CHCHCHCH] → cyclo[C(SiCl3)CHCHCHCH] + C2H5, which has only a ceiling. It's for single molecules, with no oligomer counted.", "fastest_of_them_at_300_°C": "the same in every method", "log10_of_the_ceiling_on_the_forward_rate_per_s": {"100 °C": {"ωB97M-V": -20.4, "PBE0-D3(BJ)": -18.6, "r²SCAN-D4": -15.0, "ωB97M(2)": -21.6, "CCSD(T)": -20.8}, "200 °C": {"ωB97M-V": -11.6, "PBE0-D3(BJ)": -10.2, "r²SCAN-D4": -7.4, "ωB97M(2)": -12.6, "CCSD(T)": -11.9}, "300 °C": {"ωB97M-V": -6.0, "PBE0-D3(BJ)": -4.7, "r²SCAN-D4": -2.4, "ωB97M(2)": -6.8, "CCSD(T)": -6.2}, "400 °C": {"ωB97M-V": -2.0, "PBE0-D3(BJ)": -0.9, "r²SCAN-D4": 1.0, "ωB97M(2)": -2.7, "CCSD(T)": -2.2}}, "spread_across_methods_in_powers_of_ten": {"100 °C": 6.7, "200 °C": 5.3, "300 °C": 4.4, "400 °C": 3.7}, "°C_at_which_the_ceiling_on_the_forward_rate_reaches_0.01_per_s": {"ωB97M-V": 400, "PBE0-D3(BJ)": 370, "r²SCAN-D4": 310, "ωB97M(2)": 420, "CCSD(T)": 405}, "°C_at_which_cyclo[C(CH2CH3)(SiCl3)CHCHCHCH] → cyclo[C(SiCl3)CHCHCHCH] + C2H5_alone_would_split_1%_of_10_Pa_of_its_reactant_at_equilibrium": {"ωB97M-V": 535, "PBE0-D3(BJ)": 500, "r²SCAN-D4": 430, "ωB97M(2)": 560, "CCSD(T)": 540}}, "species": [{"species": "cyclo[C(CH2CH3)(SiCl3)CHCHCHCH]", "spin_in_ωB97M-V": "singlet", "in_PBE0-D3(BJ)": {"bond_lengths_Å": {"C–H": [1.08, 1.09], "C–C": [1.35, 1.45, 1.49, 1.52, 1.53], "Si–C": [1.89], "Si–Cl": [2.03, 2.05]}, "dipole_moment_D": 2.19, "highest_filled_level_eV": -6.83, "orbital_gap_eV": 5.6, "zero_point_energy_kJ_per_mol": 383.7, "entropy_at_298_K_J_per_mol_K": 464, "atoms_Å": "C 0.000 0.000 0.000; H -0.651 0.670 -0.563; H 0.169 -0.889 -0.609; H -0.528 -0.305 0.905; C 1.312 0.680 0.353; H 1.123 1.549 0.988; H 1.940 0.000 0.934; C 2.083 1.132 -0.894; Si 3.703 1.959 -0.380; Cl 3.304 3.561 0.829; Cl 4.826 0.645 0.716; Cl 4.838 2.613 -1.931; C 1.432 2.143 -1.771; H 0.984 3.055 -1.402; C 1.536 1.746 -3.056; H 1.190 2.297 -3.920; C 2.206 0.464 -3.106; H 2.434 -0.080 -4.012; C 2.514 0.075 -1.851; H 3.017 -0.833 -1.552"}}, {"species": "C2H5", "spin_in_ωB97M-V": "doublet", "in_PBE0-D3(BJ)": {"bond_lengths_Å": {"C–H": [1.08, 1.09, 1.1], "C–C": [1.48]}, "atoms_Å": "C 0.000 0.000 0.000; H -0.534 0.409 0.847; H -0.582 -0.301 -0.861; C 1.445 -0.302 0.085; H 1.968 0.394 0.744; H 1.925 -0.270 -0.895; H 1.629 -1.309 0.488"}}, {"species": "cyclo[C(SiCl3)CHCHCHCH]", "spin_in_ωB97M-V": "doublet", "in_PBE0-D3(BJ)": {"bond_lengths_Å": {"Si–Cl": [2.04], "Si–C": [1.81], "C–C": [1.36, 1.38, 1.43, 1.46], "C–H": [1.08]}, "atoms_Å": "Cl 0.000 0.000 0.000; Si -1.257 -0.232 1.589; Cl -3.148 -0.538 0.882; Cl -0.729 -1.930 2.592; C -1.173 1.230 2.661; C -1.904 1.448 3.866; H -2.613 0.758 4.303; C -1.551 2.728 4.410; H -1.950 3.152 5.318; C -0.635 3.288 3.575; H -0.158 4.251 3.685; C -0.393 2.356 2.476; H 0.288 2.526 1.654"}}, {"species": "EtCp", "spin_in_ωB97M-V": "doublet", "in_PBE0-D3(BJ)": {"bond_lengths_Å": {"C–H": [1.08, 1.09, 1.1], "C–C": [1.35, 1.39, 1.4, 1.46, 1.48, 1.52]}, "atoms_Å": "C 0.000 0.000 0.000; H -0.843 0.594 -0.357; H 0.036 -0.917 -0.590; H 0.913 0.562 -0.199; C -0.134 -0.306 1.480; H -0.119 0.625 2.061; H 0.746 -0.861 1.832; C -1.345 -1.070 1.862; C -1.663 -1.466 3.232; H -1.051 -1.243 4.094; C -2.834 -2.144 3.212; H -3.352 -2.575 4.056; C -3.292 -2.197 1.829; H -4.203 -2.675 1.494; C -2.373 -1.539 1.029; H -2.433 -1.409 -0.040"}}, {"species": "SiCl3", "spin_in_ωB97M-V": "doublet", "in_PBE0-D3(BJ)": {"bond_lengths_Å": {"Si–Cl": [2.04]}, "atoms_Å": "Cl 0.000 0.000 0.000; Si -0.946 -0.781 -1.634; Cl -1.088 -2.809 -1.432; Cl -2.818 0.021 -1.785"}}, {"species": "cyclo[C(CHCH3)CHCHCHCH]", "spin_in_ωB97M-V": "singlet", "in_PBE0-D3(BJ)": {"bond_lengths_Å": {"C–H": [1.08, 1.09], "C–C": [1.34, 1.35, 1.46, 1.48]}, "atoms_Å": "C 0.000 0.000 0.000; H 0.924 0.584 -0.052; H 0.003 -0.569 0.928; H -0.818 0.726 0.040; C -0.133 -0.866 -1.195; H -0.143 -0.359 -2.157; C -0.243 -2.204 -1.204; C -0.375 -3.030 -2.403; H -0.398 -2.643 -3.411; C -0.459 -4.318 -2.015; H -0.565 -5.178 -2.662; C -0.385 -4.376 -0.557; H -0.427 -5.286 0.025; C -0.256 -3.124 -0.069; H -0.177 -2.843 0.970"}}, {"species": "SiHCl3", "spin_in_ωB97M-V": "singlet", "in_PBE0-D3(BJ)": {"bond_lengths_Å": {"Si–Cl": [2.03], "Si–H": [1.47]}, "atoms_Å": "Cl 0.000 0.000 0.000; Si 0.128 -0.634 -1.925; H -1.222 -0.809 -2.472; Cl 1.119 -2.404 -1.990; Cl 1.131 0.745 -3.026"}}], "relaxed_again_in_plane_waves": {"method": "From the same search, relaxed in rev-vdW-DF2 with the spin held, and with vibrations by finite differences. Its entropy is harmonic, at 1 bar, with softer modes raised to 50 cm⁻¹.", "species": [{"species": "cyclo[C(CH2CH3)(SiCl3)CHCHCHCH]", "in_rev-vdW-DF2": {"spin": "singlet", "entropy_at_298_K_J_per_mol_K": 480, "wavenumbers_cm⁻¹_(imaginary_as_negative)": "48 74 97 110 114 151 168 192 200 216 220 318 328 384 505 548 572 578 586 713 725 770 809 844 852 920 922 944 997 1005 1051 1059 1075 1160 1167 1265 1296 1310 1363 1374 1437 1442 1453 1462 1556 2942 2952 2978 3020 3022 3108 3117 3130 3137"}}]}, "run_times": ["search over shapes, conformers and spins, with the learned potential OrbMol-v2, 7 runs (4 to 20 atoms): 15 to 68 s each on 4 vCPUs (AMD EPYC, Intel Xeon).", "rev-vdW-DF2 relaxations and vibrations in plane waves, in the DFT code (20 atoms): 1,498 s on 8 vCPUs (AMD EPYC).", "single points in four functionals in plane waves, in the DFT code, 9 runs (4 to 20 atoms): 59 to 285 s each on 8 vCPUs (AMD EPYC).", "PBE0-D3(BJ) relaxations and vibrations, in the DFT code, 3 runs (13 to 20 atoms): 66 to 274 s each on 8 vCPUs (AMD EPYC).", "single points in four functionals, with PBE0's charges and bond orders, in the DFT code, 4 runs (13 to 20 atoms): 60 to 160 s each on 8 vCPUs (AMD EPYC).", "survey of the ways to fall apart, with the learned potential OrbMol-v2 (20 atoms): 100 s on 4 vCPUs (AMD EPYC).", "CCSD(T) in a triple-zeta basis, and MP2 in a quadruple-zeta one, in the DFT code, 3 runs (13 to 20 atoms): 425 to 692 s each on 32 vCPUs (AMD EPYC).", "PBE0-D3(BJ) relaxations and vibrations, in the DFT code, 4 runs (4 to 15 atoms): 20 to 81 s each on 4 vCPUs (AMD EPYC).", "single points in four functionals, with PBE0's charges and bond orders, in the DFT code, 4 runs (4 to 15 atoms): 10 to 56 s each on 4 vCPUs (AMD EPYC).", "CCSD(T) in a triple-zeta basis, and MP2 in a quadruple-zeta one, in the DFT code (7 atoms): 9 s on 4 vCPUs (AMD EPYC).", "CCSD(T) in a triple-zeta basis, and MP2 in a quadruple-zeta one, in the DFT code, in which at least one calculation stopped for want of memory (13 atoms): 192 s on 16 vCPUs (AMD EPYC).", "CCSD(T) in a triple-zeta basis, and MP2 in a quadruple-zeta one, in the DFT code, 2 runs (15 to 16 atoms): 42 to 427 s each on 16 vCPUs (AMD EPYC).", "CCSD(T) in a triple-zeta basis, and MP2 in a quadruple-zeta one, in the DFT code, 2 runs (4 to 5 atoms): 9 to 26 s each on 8 vCPUs (AMD EPYC).", "search for a saddle point, with the learned potential OrbMol-v2 (20 atoms): 399 s on 4 vCPUs (AMD EPYC).", "PBE0-D3(BJ) saddle search and vibrations, in the DFT code (20 atoms): 548 s on 8 vCPUs (AMD EPYC)."]}